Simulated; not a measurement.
{"formula": "Sr2DyNbO6", "space_group": "P2_1/c", "property": "point defect", "of": {"defect": "Sr vacancy"}, "method": {"name": "r²SCAN supercell at one k-point, searched from several starting structures in PBEsol, corrected for its size, and set against HSE06's band edges", "program": "VASP 6.6.1, with our DFT code for the band edges and the permittivity, and pydefect 0.10.1 for the correction"}, "notes": ["Charges from +4 to −2 were calculated, in a supercell of 80 atoms whose images lie 11.6 Å apart. There, at one mean-value k-point, away from Γ, VASP relaxed 56 defect structures with PBEsol, and then, with r²SCAN, the best at each charge that the defect held. A relaxation stops, often at its first step in the second functional, once it is predicted to gain under 4 meV more in the first or 8 meV in the second, and that gain is counted. One that runs out of steps may have up to 50 meV left. The size correction (after Kumagai and Oba) uses a static permittivity of 29 to 35 by axis.", "Only the nearest neighbours are listed, so longer bonds may be left out.", "The remaining notes are on the crystal's structure and ground state.", "Dy is calculated as trivalent, with its 4f electrons held in the core, so their moment and levels are left out. Its PAW file is pslibrary's, regenerated with an added f projector that was set by agreement with VASP.", "The gap in r²SCAN is usually too narrow, but the 4f levels that are left out, above all Pr's and Tb's, can really lie inside a wide gap, and make the real one narrower still."], "caution": "Some of these results are doubtful; see the notes after them.", "structure": {"cell": {"a": 5.806, "b": 5.887, "c": 10.067, "beta": 125.01}, "sites": [["Sr", "4e", 0.2583, 0.0375, 0.7496], ["Dy", "2a", 0, 0, 0], ["Nb", "2d", 0.5, 0, 0.5], ["O", "4e", 0.1837, 0.0243, 0.2654], ["O", "4e", 0.2676, 0.6968, 0.0416], ["O", "4e", 0.351, 0.2253, 0.0453]], "relaxed_in": "r²SCAN", "starting_structure": "a calculated one from the Open Quantum Materials Database"}, "values": {"stable_charges": null, "transition_levels": null, "formation_energy_with_fermi_level_at_valence_band_top_eV": null, "formation_energy_with_fermi_level_in_mid_gap_eV": null}, "ground_state": {"method": "r²SCAN", "program": "our DFT code", "energy_above_hull_meV_per_atom": 0, "magnetic_order_without_4f_moments": "none"}, "notes_on_the_results": {"notes": ["The band edges are HSE06's, by our DFT code, 4.9 eV apart. Aligned by the mean electrostatic potential, HSE06's valence-band top lies 0.75 eV below r²SCAN's, and its conduction-band bottom 0.32 eV above r²SCAN's, whose gap is 3.80 eV with the supercell's settings. The 4f electrons of Dy are held in the core, so any band edge, level or trapping that they would bring is left out. Unless it is said below, a deep level stays put while those edges move, so its depth changes by that edge's shift.", "The defect's levels aren't settled, since at a charge of +4 the whole cell rearranged. Started from the same rearrangement, the perfect supercell gains nothing that matters in PBEsol, so the rearrangement is the defect's own, and reaches too far for this cell.", "The study goes on without counting those runs of the defect, so none of the numbers below is settled. As the Fermi level rises through the gap, the defect's charge goes from +3 to +1, then −1, then −2. (+3/+1) lies 0.49 eV above the valence-band top and 4.38 eV below the conduction-band bottom. It takes more than one electron at once (negative U), and there the charge +2 lies 0.29 eV higher. (+1/−1) lies 1.21 eV above the valence-band top and 3.66 eV below the conduction-band bottom. It takes more than one electron at once (negative U), and there the charge 0 lies 0.27 eV higher. (−1/−2) lies 1.25 eV above the valence-band top and 3.62 eV below the conduction-band bottom: its hole traps itself on a pair of O that were 2.72 Å apart. That comes from the closed shell's own orbital, counted from the band edge, which avoids the self-interaction that spreads such a carrier. This level moves with that edge, so HSE06's shift is no part of its depth.", "At a charge of −2, its 8 nearest O (at first 2.51 to 2.92 Å away) move about 0.2 Å outwards. At a charge of +1, with one unpaired electron and 91% of the atoms' spin on two O, one O atom nearby moves 1.1 Å, and then has 1 O at 1.34 Å, while one other O atom moves 1.0 Å. At a charge of +3, with one unpaired electron and 87% of the atoms' spin on three O, one O atom nearby moves 3.0 Å, into the empty site, and then has 2 O at 1.37 Å. At a charge of −1 the defect has the trapped hole. It is shared by two O, which close from 2.72 to 2.30 Å and hold 42% of its orbital each.", "Formation energy, not settled: 1.18 eV with the Fermi level in mid-gap (1.38 eV at the valence-band top and −3.70 eV at the conduction-band bottom), under the conditions of growth that favour the defect most, with a chemical potential, counted from the element at 0 K, of −5.42 eV for Sr, in equilibrium with O₂ gas at 1000 K and 1 bar, solid Dy₁₁Nb₃O₂₄ (structure by analogy) and solid Sr₅Nb₄O₁₅ from the Materials Project. Under the conditions that favour it least, it costs 4.37 eV more. Where the energy is below zero, the defect would form until it had moved the Fermi level.", "At a charge of +1 the defect can capture an electron from the conduction-band bottom, which frees 3.39 eV. Its luminescence isn't settled, since its levels aren't, so these numbers are only for information. The atoms then move, by 3.3 amu^½ Å in mass-weighted distance, and give 1.56 eV to phonons, so the emission peaks at 1.83 eV. Of that relaxation, 0.39 eV is the correction for the cell's size, mostly for the ions' polarisation beyond it. The motion and its forces are only those within the cell. By the forces that set off that motion, the phonons' mean energy is 87 meV, and so the Huang–Rhys factor is 18. That makes the band 0.87 eV wide at half its height in the cold, and 0.90 eV at 300 K. The two states' parabolas cross 0.54 eV up, which is the classical barrier to capture without light. Any error in HSE06's gap passes into these energies. This capture is at the level (+1/0), 1.48 eV above the valence-band top and 3.39 eV below the conduction-band bottom. That isn't among the levels above, since the state at a charge of 0 misses being stable by 0.27 eV where it comes nearest. In that state, one O atom nearby moves 1.0 Å, and then has 1 O at 1.52 Å, while one other O atom moves 0.9 Å.", "At a charge of +4 at least one starting structure didn't settle, or rearranged the whole cell, and is left out. At a charge of 0 or above, the vacancy's holes can bond the anions around it in many ways. So further starting structures brought those anions together, or moved one towards the empty site. The most promising new structures, if any, were also relaxed in r²SCAN, and count where it finds them clearly lower. A still lower one isn't ruled out.", "These further numbers aren't settled. A state at a charge of +4 isn't counted, since the whole cell rearranged. If it is counted, then by r²SCAN's own states, at +4, +3, +2, +1, 0 and −2, without the trapped one, (+4/+1) lies 0.55 eV above the valence-band top."], "on_the_method": {"known_error": "This sort of defect wasn't checked systematically, but donors' levels deeper than 0.1 eV were 0.4 eV from measured ones on average, and anion vacancies' 0.6 eV; formation energies were 0.5 eV off for Schottky and Frenkel pairs, nearly all in halides, and a like calculation of neutral oxygen vacancies was 0.8 eV off."}}, "run_times": {"this_property": ["Our DFT code, r²SCAN single point (20 atoms, 36 k-points): 15 s on 4 vCPUs (AMD EPYC).", "Our DFT code, HSE06 single point with band energies (20 atoms, 24 k-points, bands at 5 k-points): 1.9 min on 16 vCPUs (AMD EPYC).", "Our DFT code, r²SCAN single point with band energies (20 atoms, 64 k-points, bands at 4 k-points): 21 s on 4 vCPUs (AMD EPYC).", "Our DFT code, r²SCAN DFPT Γ-point phonons, permittivity and Born charges with their ground state (20 atoms, 36 k-points, 144-point k-mesh for the field's response in a reduced basis): 8.5 min on 16 vCPUs (AMD EPYC).", "pydefect, finite-size charge corrections, 49 runs: 2 to 5 s each on 4 vCPUs, summing to 1.9 min.", "Its runs, timed or not, include those on the perfect crystal, and any on an element, but not those behind its hull of competing phases."]}}